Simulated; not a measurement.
{"formula": "Ba2Sc2O5", "space_group": "Pbam", "property": "refractive index and optical absorption", "method": {"name": "r²SCAN by independent particles, moved to HSE06's gap, without excitons, local fields, phonons or spin–orbit coupling", "program": "dft", "known_error": "In our tests on 54 crystals with direct gaps over 1.2 eV, it missed the refractive index measured below the gap by 3% on average, while Abbe numbers were about a quarter too high, and absorption near the edge was often only half the measured."}, "notes": ["Coordinates of k are in the reciprocal axes of the conventional cell.", "The remaining notes are on the crystal's structure and ground state.", "The gap in r²SCAN is typically 20 to 30% too narrow, by our tests."], "values": {"refractive_index_at_long_wavelengths": 1.97, "electronic_permittivity": 3.88, "refractive_index_at_589_nm": 2.01, "refractive_index_at_589_nm_by_polarisation": {"along a": 2.0, "along b": 2.02, "along c": 2.01}, "birefringence_at_long_wavelengths": 0.02, "birefringence_at_589_nm": 0.022, "abbe_number": 35, "onset_of_direct_absorption_at_1_per_μm_eV": 4.77, "onset_above_band_gap_eV": 0.6, "onset_of_direct_absorption_at_10_per_μm_eV": 5.53, "direct_absorption_at_589_nm_per_μm": 0, "efficiency_of_an_ideal_solar_cell_0.5_μm_thick_by_direct_absorption_percent": 0.0}, "structure": {"cell": {"a": 5.967, "b": 11.801, "c": 3.999}, "sites": [["Ba", "4g", 0.2341, 0.1263, 0], ["Sc", "4h", 0.2365, 0.8674, 0.5], ["O", "2b", 0, 0, 0.5], ["O", "4g", 0.1932, 0.4011, 0], ["O", "4h", 0.0208, 0.7417, 0.5]], "relaxed_in": "r²SCAN", "starting_structure": "a calculated one from the Materials Project"}, "ground_state": {"method": "r²SCAN", "program": "dft", "energy_above_hull_meV_per_atom": 18, "magnetic_order": "none"}, "notes_on_the_results": {"notes": ["Every transition is moved up by 1.04 eV, which makes the least direct gap 4.32 eV, as in HSE06. The band gap in HSE06 is 4.17 eV, and without phonons nothing is absorbed between the two.", "The transition across r²SCAN's least direct gap, at a point near k = (0.1, 0.06, 0.5), is weak: its Kane energy 2|p|²/m is 0.01 eV, as a mean over polarisations (0.00 along a, 0.00 along b and 0.04 along c). That is summed over the 2 transitions within about 0.03 eV of the lowest. The first transition at that point whose mean Kane energy is 1 eV or more lies 0.64 eV higher.", "Direct absorption that is under 1 per μm, but can still matter in a thick piece, begins at the least direct gap of 4.32 eV.", "Some polarisation reaches 1 per μm at 4.47 eV, and at 4.86 eV all of them do, a spread of 0.40 eV. By axis, it is first reached at 4.78 eV along a, 4.86 eV along b and 4.47 eV along c.", "Up to 11 eV, the mean ε₂, smoothed, has peaks of 5.8 at 7.3 eV and 5.5 at 9.6 eV.", "The onsets share the error of HSE06's gap. In our tests on crystals other than halides to which it gave 4 to 6 eV, HSE06 missed 14 measured band gaps by 0.4 eV on average, nearly always too narrow, and 28 edges of absorption by as much, either way."]}, "run_times": {"this_property": ["HSE06 single point with band energies (18 atoms, 30 k-points, bands at 4 k-points): 75 s on 16 vCPUs (AMD EPYC).", "r²SCAN single point with independent-particle optics, 2 runs (18 atoms, 64 k-points): 16 s (1 k-point for the optics, 70 empty bands) and 8.4 min (99 empty bands) on 4 vCPUs (AMD EPYC).", "Together these used 55 vCPU-minutes."]}}